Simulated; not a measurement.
{"formula": "Al4Sb3As", "space_group": "P-43m", "property": "point defect", "of": {"defect": "O on As's site"}, "method": {"name": "r²SCAN+rVV10 supercell at one k-point, searched from several starting structures in PBEsol, corrected for its size, and set against HSE06's band edges, with the energies of the states that are stable or nearly so from a larger supercell of 96 atoms", "program": "VASP 6.6.1, with our DFT code for the band edges and the permittivity, and pydefect 0.10.1 for the correction", "known_error": "Twenty donors' levels were 0.15 eV from measured ones on average, but the seven deeper than 0.1 eV were 0.4 off and the worst 1.4; formation energies were 0.5 eV off for Schottky and Frenkel pairs, nearly all in halides, and a like calculation of neutral oxygen vacancies was 0.8 eV off; those tests had no larger supercell."}, "notes": ["Charges from +1 to −1 were calculated, in a supercell of 48 atoms whose images lie 10.5 Å apart. There, at one mean-value k-point, away from Γ, VASP relaxed nine defect structures with PBEsol, and then, with r²SCAN+rVV10, the best at each charge that the defect held. A relaxation stops, often at its first step in the second functional, once it is predicted to gain under 4 meV more in the first or 8 meV in the second, and that gain is counted. One that runs out of steps may have up to 50 meV left. The size correction (after Kumagai and Oba) uses a static permittivity of 11.3.", "O₂ is taken as no richer than at 1000 K and 1 bar, and all else is at 0 K.", "Only the nearest neighbours are listed, so longer bonds may be left out.", "The remaining notes are on the crystal's structure and ground state.", "Without spin–orbit coupling, a narrow gap in r²SCAN+rVV10 of a compound of Sb, Te, Hg or Tl can be too wide as well as too narrow.", "With spin–orbit coupling a gap in r²SCAN+rVV10 is usually too narrow, so it needn't be nearer the real one than the gap without."], "values": {"host_band_gap_eV": 1.42, "stable_charges": [1, -1], "further_charges_may_be_stable": true, "transition_levels": [{"charges": "+1/-1", "above_valence_band_eV": 0.74, "below_conduction_band_eV": 0.68}], "formation_energy_with_fermi_level_at_valence_band_top_eV": {"+1": 2.62, "0": 3.41, "-1": 4.1}, "formation_energy_with_fermi_level_in_mid_gap_eV": 3.33, "growth_for_these_energies": {"favours_the_defect": "most", "chemical_potentials_from_elements_at_0_K_eV": {"O": -5.62, "As": -1.22}, "in_equilibrium_with": ["the phases into which the crystal would decompose, in its place", "elemental Al", "solid AlSb from the Materials Project", "solid Al₂O₃ from the Materials Project"]}, "capture_of_a_carrier": {"charge_before": 0, "captures": "electron", "zero_phonon_line_eV": 0.72, "relaxation_energy_eV": 0.6, "mean_phonon_energy_meV": 14, "huang_rhys_factor": 44.1, "classical_barrier_to_nonradiative_capture_eV": 0.01, "emission_peak_if_radiative_eV": null, "emission_width_at_300_K_eV": null}}, "structure": {"cell": {"a": 6.035}, "sites": [["Al", "4e", 0.2402, 0.2402, 0.2402], ["Sb", "3c", 0, 0.5, 0.5], ["As", "1a", 0, 0, 0]], "relaxed_in": "r²SCAN+rVV10", "starting_structure": "an ordered model of a disordered alloy, made by putting other elements into a structure from the Materials Project or the Crystallography Open Database and relaxing it with the learned potential PET-OMat"}, "ground_state": {"method": "r²SCAN+rVV10", "program": "our DFT code", "energy_above_hull_meV_per_atom": 25, "magnetic_order": "none"}, "notes_on_the_results": {"notes": ["Aligned by the mean electrostatic potential, HSE06's valence-band top lies 0.21 eV below r²SCAN+rVV10's, and its conduction-band bottom 0.08 eV above r²SCAN+rVV10's, whose gap is 1.13 eV with the supercell's settings. These values leave out spin–orbit coupling, which narrows the ground state's gap by 0.18 eV. Unless it is said below, a deep level stays put while those edges move, so its depth changes by that edge's shift.", "With r²SCAN+rVV10, VASP also relaxed the states that are stable or nearly so in a larger supercell, of 96 atoms whose images lie 14.8 Å apart, and corrected them likewise. That changed their energies by −0.03 eV at +1, −0.04 eV at 0 and −0.08 eV at −1. The results include those changes, while the structures, the relaxation that follows a capture and any other state's energy are the first cell's. Counting from the valence-band top, the first cell alone gave (+1/−1) at 0.77 eV.", "The level (+1/−1) takes more than one electron at once, but there the charge 0 lies 0.05 eV higher, so near that a negative U isn't shown.", "At a charge of +1, it has 3 Al at 1.92 Å, where As had 4 Al at 2.51 Å, and lies 0.7 Å off the site, and one Al atom has moved 0.8 Å away from the defect's site. At a charge of −1, it has 3 Al at 1.85 to 1.98 Å, where As had 4 Al at 2.51 Å, and lies 0.9 Å off the site, and one Al atom has moved 1.1 Å towards the defect's site.", "These energies put the crystal 25 meV per atom above its competing phases of other formulas, which is within the functional's error, so it is taken as level with them, which narrows the chemical potentials' range or fixes them.", "At a charge of 0 the defect can capture an electron from the conduction-band bottom, which frees 0.72 eV. The atoms then move, by 8.9 amu^½ Å in mass-weighted distance, and give 0.60 eV to phonons, so the emission peaks at 0.13 eV. By the forces that set off that motion, the phonons' mean energy is 14 meV, and so the Huang–Rhys factor is 44. That makes the band 0.21 eV wide at half its height in the cold, and 0.42 eV at 300 K. The two states' parabolas cross 0.01 eV up, which is the classical barrier to capture without light. Any error in HSE06's gap passes into these energies. This capture is at the level (0/−1), 0.69 eV above the valence-band top and 0.72 eV below the conduction-band bottom. That isn't among the levels above, since the state at a charge of 0 misses being stable by 0.05 eV where it comes nearest. In that state, with one unpaired electron and 39% of the atoms' spin on one Al, it has 3 Al at 1.91 Å, where As had 4 Al at 2.51 Å, and lies 0.7 Å off the site. Stiff modes rule the phonons' mean energy, so the Huang–Rhys factor is a lower bound. By these energies so much of what the capture frees goes to phonons that it would hardly give light, so its peak and width are only for information. In our tests in GaN, this method's emission peaks were 0.15 to 0.9 eV too low."]}, "run_times": {"this_property": ["Our DFT code, r²SCAN single point, 2 runs (8 atoms): 6 s (54 k-points) and 7 s (256 k-points) on 4 vCPUs (AMD EPYC).", "Our DFT code, r²SCAN single point with band energies, 3 runs (8 atoms): from 5 s (54 k-points, bands at 4 k-points) to 6 s (5×5×5 k-mesh, bands at 4 k-points) on 4 vCPUs (AMD EPYC), summing to 17 s.", "Our DFT code, HSE06 single point with band energies (8 atoms, 5×5×5 k-mesh, bands at 1 k-point): 32 s on 16 vCPUs (AMD EPYC).", "Our DFT code, r²SCAN DFPT Γ-point phonons, permittivity and Born charges with their ground state (8 atoms, 5×5×5 k-mesh, 5×5×5 k-mesh for the density and further k-points of its own for the field's response): 25 s on 16 vCPUs (AMD EPYC).", "pydefect, finite-size charge corrections, 12 runs: 2 s each on 4 vCPUs, summing to 24 s.", "Its runs, timed or not, include those on the perfect crystal, and any on an element, but not those behind its hull of competing phases."]}}